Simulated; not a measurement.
{"material": "amorphous Si₀.₈Nb₀.₂O₂.₁ on GaN", "family": "amorphous insulators on GaN and silicon carbide", "design": {"channel": "GaN", "host": "Si", "guest": "Nb", "share": 0.2, "nitrogen": 0}, "what": "one periodic stack of amorphous Si₀.₈Nb₀.₂O₂.₁ and GaN(0001), with two interfaces", "formula": "Ga120Nb8H18N120O93Si32", "method": "Quenched from the melt with the learned potential PET-MAD, and partly relaxed in r²SCAN with the channel's inner planes held. The barriers use this stack's line-up, HSE06 edges for the channel, and dielectric-dependent PBE0 edges for the vibrating glass. The channel is two mirrored halves, whose backs are capped with hydrogen and face each other across a gap.", "check_against_measurements": {"summary": "Barriers for holes were compared with 18 photoemission values from three groups, mostly of simple oxides on GaN. A change of insulator within one group's values was 0.63 eV off, against 1.03 eV for predicting no change, but among the metal oxides alone it was hardly better than predicting no change. Barriers for electrons failed the same check (1.6 eV off, no better than no change), and oxynitrides, the interface's own dipole and the other properties are unchecked.", "properties": {"barrier for holes": {"bar": "missed, with an error in a change of 0.63 eV, where 0.5 was allowed and predicting no change gives 1.03", "least_change_taken_as_resolved": "0.65 eV"}}, "failed": {"barrier for electrons": "an error in a change of 1.63 eV, against a bar of 0.50 and 1.60 for predicting no change"}}, "known_limit": "Against 12 measured cases on GaN and SiC, ten of this method's conduction edges were within about 0.8 eV, as often high as low. MgO's was about 3 eV too low, and that of an oxide of Al and Ti 1.5 eV too high. So a change in the barrier for electrons between insulators was no better than predicting none.", "caveats": ["By our own rule, a cell is partly crystallised if its cations' strongest Bragg peak is over half a perfect crystal's. Glassy ones have 0.15 to 0.4 of it, and some lie between.", "The hybrid's gaps of these glasses can miss those of real films by about 2 eV either way. Silica's is 9.9 eV against a measured 8.9 (Afanas'ev and Stesmans, 2000), and MgO's barriers on GaN are 2.3 eV for holes and 0.1 for electrons, against a measured 1.2 and 2.8 (Supardan and colleagues, 2019)."], "against_photoemission": "This very pair wasn't compared. In the check's SiO₂ on GaN, the barrier for holes is within 0.1 eV of the median of 2 series of measurements (whose values span 1.2 eV). This design may miss by another amount.", "quench_ps": 13.8, "partly_crystallised": false, "strongest_bragg_peak_of_the_cations": 0.189, "barriers_ev": {"electrons": 1.635, "holes": 2.739}, "r2scan_gap_at_one_k_point_ev": 1.757, "largest_force_left_ev_angstrom": 0.123, "structure_from_learned_potential": {"lattice_angstrom": [[9.567, 5.524, 0.0], [-9.567, 5.524, 0.0], [0.0, 0.0, 48.549]], "sites_fractional": [["Ga", 0.9962, 0.501, 0.5776], ["Ga", 0.1658, 0.8321, 0.5716], ["Ga", 0.0032, 0.0054, 0.581], ["Ga", 0.1671, 0.3403, 0.574], ["Ga", 0.3342, 0.6707, 0.5784], ["Ga", 0.3312, 0.1712, 0.5756], ["Ga", 0.5036, 0.5036, 0.5768], ["Ga", 0.6557, 0.8236, 0.5778], ["Ga", 0.503, 0.9998, 0.5787], ["Ga", 0.6605, 0.3278, 0.5775], ["Ga", 0.8293, 0.6688, 0.5781], ["Ga", 0.8341, 0.1678, 0.5816], ["N", 0.164, 0.6661, 0.563], ["N", 0.3338, 0.0031, 0.566], ["N", 0.1644, 0.1673, 0.5635], ["N", 0.3381, 0.5068, 0.5641], ["N", 0.4967, 0.8343, 0.5634], ["N", 0.4968, 0.3317, 0.563], ["N", 0.6675, 0.6671, 0.5629], ["N", 0.8306, 0.9964, 0.5682], ["N", 0.6693, 0.1652, 0.5653], ["N", 0.8268, 0.4996, 0.5657], ["N", 0.0008, 0.8378, 0.5655], ["N", 0.9945, 0.3334, 0.5646], ["Ga", 0.1667, 0.6651, 0.5234], ["Ga", 0.3355, 0.0017, 0.5241], ["Ga", 0.1659, 0.166, 0.5239], ["Ga", 0.3352, 0.502, 0.5242], ["Ga", 0.4995, 0.8331, 0.5242], ["Ga", 0.5001, 0.3338, 0.5237], ["Ga", 0.6666, 0.6668, 0.5238], ["Ga", 0.8328, 0.9997, 0.5261], ["Ga", 0.6678, 0.1662, 0.5251], ["Ga", 0.8321, 0.5, 0.525], ["Ga", 0.9984, 0.8343, 0.5244], ["Ga", 0.9977, 0.3326, 0.5245], ["N", 0.0, 0.5, 0.5112], ["N", 0.1667, 0.8333, 0.5112], ["N", 0.0, 0.0, 0.5112], ["N", 0.1667, 0.3333, 0.5112], ["N", 0.3333, 0.6667, 0.5112], ["N", 0.3333, 0.1667, 0.5112], ["N", 0.5, 0.5, 0.5112], ["N", 0.6667, 0.8333, 0.5112], ["N", 0.5, 0.0, 0.5112], ["N", 0.6667, 0.3333, 0.5112], ["N", 0.8333, 0.6667, 0.5112], ["N", 0.8333, 0.1667, 0.5112], ["Ga", 0.0, 0.5, 0.4709], ["Ga", 0.1667, 0.8333, 0.4709], ["Ga", 0.0, 0.0, 0.4709], ["Ga", 0.1667, 0.3333, 0.4709], ["Ga", 0.3333, 0.6667, 0.4709], ["Ga", 0.3333, 0.1667, 0.4709], ["Ga", 0.5, 0.5, 0.4709], ["Ga", 0.6667, 0.8333, 0.4709], ["Ga", 0.5, 0.0, 0.4709], ["Ga", 0.6667, 0.3333, 0.4709], ["Ga", 0.8333, 0.6667, 0.4709], ["Ga", 0.8333, 0.1667, 0.4709], ["N", 0.1667, 0.6667, 0.4577], ["N", 0.3333, 1.0, 0.4577], ["N", 0.1667, 0.1667, 0.4577], ["N", 0.3333, 0.5, 0.4577], ["N", 0.5, 0.8333, 0.4577], ["N", 0.5, 0.3333, 0.4577], ["N", 0.6667, 0.6667, 0.4577], ["N", 0.8333, 1.0, 0.4577], ["N", 0.6667, 0.1667, 0.4577], ["N", 0.8333, 0.5, 0.4577], ["N", 0.0, 0.8333, 0.4577], ["N", 1.0, 0.3333, 0.4577], ["Ga", 0.1667, 0.6667, 0.4174], ["Ga", 0.3333, 1.0, 0.4174], ["Ga", 0.1667, 0.1667, 0.4174], ["Ga", 0.3333, 0.5, 0.4174], ["Ga", 0.5, 0.8333, 0.4174], ["Ga", 0.5, 0.3333, 0.4174], ["Ga", 0.6667, 0.6667, 0.4174], ["Ga", 0.8333, 1.0, 0.4174], ["Ga", 0.6667, 0.1667, 0.4174], ["Ga", 0.8333, 0.5, 0.4174], ["Ga", 0.0, 0.8333, 0.4174], ["Ga", 1.0, 0.3333, 0.4174], ["N", 0.0, 0.5, 0.4043], ["N", 0.1667, 0.8333, 0.4043], ["N", 0.0, 0.0, 0.4043], ["N", 0.1667, 0.3333, 0.4043], ["N", 0.3333, 0.6667, 0.4043], ["N", 0.3333, 0.1667, 0.4043], ["N", 0.5, 0.5, 0.4043], ["N", 0.6667, 0.8333, 0.4043], ["N", 0.5, 0.0, 0.4043], ["N", 0.6667, 0.3333, 0.4043], ["N", 0.8333, 0.6667, 0.4043], ["N", 0.8333, 0.1667, 0.4043], ["Ga", 0.0, 0.5, 0.3639], ["Ga", 0.1667, 0.8333, 0.3639], ["Ga", 0.0, 0.0, 0.3639], ["Ga", 0.1667, 0.3333, 0.3639], ["Ga", 0.3333, 0.6667, 0.3639], ["Ga", 0.3333, 0.1667, 0.3639], ["Ga", 0.5, 0.5, 0.3639], ["Ga", 0.6667, 0.8333, 0.3639], ["Ga", 0.5, 0.0, 0.3639], ["Ga", 0.6667, 0.3333, 0.3639], ["Ga", 0.8333, 0.6667, 0.3639], ["Ga", 0.8333, 0.1667, 0.3639], ["N", 0.1667, 0.6667, 0.3508], ["N", 0.3333, 1.0, 0.3508], ["N", 0.1667, 0.1667, 0.3508], ["N", 0.3333, 0.5, 0.3508], ["N", 0.5, 0.8333, 0.3508], ["N", 0.5, 0.3333, 0.3508], ["N", 0.6667, 0.6667, 0.3508], ["N", 0.8333, 1.0, 0.3508], ["N", 0.6667, 0.1667, 0.3508], ["N", 0.8333, 0.5, 0.3508], ["N", 0.0, 0.8333, 0.3508], ["N", 1.0, 0.3333, 0.3508], ["H", 0.3333, 1.0, 0.3297], ["H", 0.1667, 0.1667, 0.3297], ["H", 0.3333, 0.5, 0.3297], ["H", 0.5, 0.8333, 0.3297], ["H", 0.6667, 0.6667, 0.3297], ["H", 0.6667, 0.1667, 0.3297], ["H", 0.8333, 0.5, 0.3297], ["H", 0.0, 0.8333, 0.3297], ["H", 1.0, 0.3333, 0.3297], ["Ga", 0.9943, 0.4939, 0.0015], ["Ga", 0.1702, 0.8275, 0.9972], ["Ga", 0.006, 0.997, 0.0004], ["Ga", 0.164, 0.3248, 0.0019], ["Ga", 0.3197, 0.6479, 0.9983], ["Ga", 0.3356, 0.162, 1.0], ["Ga", 0.4976, 0.4949, 0.0013], ["Ga", 0.6709, 0.8301, 0.9964], ["Ga", 0.4974, 0.9924, 0.9985], ["Ga", 0.6661, 0.325, 0.003], ["Ga", 0.8392, 0.6625, 0.999], ["Ga", 0.8329, 0.1633, 0.0017], ["N", 0.1631, 0.6615, 0.0132], ["N", 0.3336, 0.9946, 0.0127], ["N", 0.1714, 0.1644, 0.014], ["N", 0.3312, 0.492, 0.0142], ["N", 0.4954, 0.8207, 0.0097], ["N", 0.5013, 0.3302, 0.0142], ["N", 0.6695, 0.6635, 0.0115], ["N", 0.8354, 0.9949, 0.0124], ["N", 0.6624, 0.1566, 0.0148], ["N", 0.8296, 0.4939, 0.0143], ["N", 0.0055, 0.8305, 0.0126], ["N", 0.0002, 0.3279, 0.0147], ["Ga", 0.1667, 0.6669, 0.053], ["Ga", 0.3333, 0.9989, 0.0528], ["Ga", 0.1677, 0.1667, 0.0538], ["Ga", 0.3331, 0.4995, 0.0539], ["Ga", 0.4996, 0.8313, 0.0517], ["Ga", 0.4998, 0.3328, 0.0538], ["Ga", 0.6678, 0.6669, 0.0524], ["Ga", 0.8335, 0.9988, 0.0529], ["Ga", 0.6656, 0.1648, 0.0541], ["Ga", 0.833, 0.4997, 0.0539], ["Ga", 0.0017, 0.8329, 0.0528], ["Ga", 0.0001, 0.3328, 0.0541], ["N", 0.0, 0.5, 0.0667], ["N", 0.1667, 0.8333, 0.0667], ["N", 0.0, 0.0, 0.0667], ["N", 0.1667, 0.3333, 0.0667], ["N", 0.3333, 0.6667, 0.0667], ["N", 0.3333, 0.1667, 0.0667], ["N", 0.5, 0.5, 0.0667], ["N", 0.6667, 0.8333, 0.0667], ["N", 0.5, 0.0, 0.0667], ["N", 0.6667, 0.3333, 0.0667], ["N", 0.8333, 0.6667, 0.0667], ["N", 0.8333, 0.1667, 0.0667], ["Ga", 0.0, 0.5, 0.107], ["Ga", 0.1667, 0.8333, 0.107], ["Ga", 0.0, 0.0, 0.107], ["Ga", 0.1667, 0.3333, 0.107], ["Ga", 0.3333, 0.6667, 0.107], ["Ga", 0.3333, 0.1667, 0.107], ["Ga", 0.5, 0.5, 0.107], ["Ga", 0.6667, 0.8333, 0.107], ["Ga", 0.5, 0.0, 0.107], ["Ga", 0.6667, 0.3333, 0.107], ["Ga", 0.8333, 0.6667, 0.107], ["Ga", 0.8333, 0.1667, 0.107], ["N", 0.1667, 0.6667, 0.1202], ["N", 0.3333, 1.0, 0.1202], ["N", 0.1667, 0.1667, 0.1202], ["N", 0.3333, 0.5, 0.1202], ["N", 0.5, 0.8333, 0.1202], ["N", 0.5, 0.3333, 0.1202], ["N", 0.6667, 0.6667, 0.1202], ["N", 0.8333, 1.0, 0.1202], ["N", 0.6667, 0.1667, 0.1202], ["N", 0.8333, 0.5, 0.1202], ["N", 0.0, 0.8333, 0.1202], ["N", 1.0, 0.3333, 0.1202], ["Ga", 0.1667, 0.6667, 0.1605], ["Ga", 0.3333, 1.0, 0.1605], ["Ga", 0.1667, 0.1667, 0.1605], ["Ga", 0.3333, 0.5, 0.1605], ["Ga", 0.5, 0.8333, 0.1605], ["Ga", 0.5, 0.3333, 0.1605], ["Ga", 0.6667, 0.6667, 0.1605], ["Ga", 0.8333, 1.0, 0.1605], ["Ga", 0.6667, 0.1667, 0.1605], ["Ga", 0.8333, 0.5, 0.1605], ["Ga", 0.0, 0.8333, 0.1605], ["Ga", 1.0, 0.3333, 0.1605], ["N", 0.0, 0.5, 0.1737], ["N", 0.1667, 0.8333, 0.1737], ["N", 0.0, 0.0, 0.1737], ["N", 0.1667, 0.3333, 0.1737], ["N", 0.3333, 0.6667, 0.1737], ["N", 0.3333, 0.1667, 0.1737], ["N", 0.5, 0.5, 0.1737], ["N", 0.6667, 0.8333, 0.1737], ["N", 0.5, 0.0, 0.1737], ["N", 0.6667, 0.3333, 0.1737], ["N", 0.8333, 0.6667, 0.1737], ["N", 0.8333, 0.1667, 0.1737], ["Ga", 0.0, 0.5, 0.214], ["Ga", 0.1667, 0.8333, 0.214], ["Ga", 0.0, 0.0, 0.214], ["Ga", 0.1667, 0.3333, 0.214], ["Ga", 0.3333, 0.6667, 0.214], ["Ga", 0.3333, 0.1667, 0.214], ["Ga", 0.5, 0.5, 0.214], ["Ga", 0.6667, 0.8333, 0.214], ["Ga", 0.5, 0.0, 0.214], ["Ga", 0.6667, 0.3333, 0.214], ["Ga", 0.8333, 0.6667, 0.214], ["Ga", 0.8333, 0.1667, 0.214], ["N", 0.1667, 0.6667, 0.2272], ["N", 0.3333, 1.0, 0.2272], ["N", 0.1667, 0.1667, 0.2272], ["N", 0.3333, 0.5, 0.2272], ["N", 0.5, 0.8333, 0.2272], ["N", 0.5, 0.3333, 0.2272], ["N", 0.6667, 0.6667, 0.2272], ["N", 0.8333, 1.0, 0.2272], ["N", 0.6667, 0.1667, 0.2272], ["N", 0.8333, 0.5, 0.2272], ["N", 0.0, 0.8333, 0.2272], ["N", 1.0, 0.3333, 0.2272], ["H", 0.3333, 1.0, 0.2482], ["H", 0.1667, 0.1667, 0.2482], ["H", 0.3333, 0.5, 0.2482], ["H", 0.5, 0.8333, 0.2482], ["H", 0.6667, 0.6667, 0.2482], ["H", 0.6667, 0.1667, 0.2482], ["H", 0.8333, 0.5, 0.2482], ["H", 0.0, 0.8333, 0.2482], ["H", 1.0, 0.3333, 0.2482], ["Si", 0.5858, 0.1156, 0.8932], ["O", 0.0657, 0.0621, 0.6173], ["O", 0.0312, 0.5137, 0.8707], ["O", 0.9122, 0.5803, 0.911], ["Si", 0.8028, 0.7238, 0.6445], ["Nb", 0.509, 0.3457, 0.945], ["Si", 0.8422, 0.6345, 0.9342], ["O", 0.5984, 0.2701, 0.6132], ["O", 0.1778, 0.9515, 0.8353], ["Si", 0.183, 0.2169, 0.6263], ["O", 0.995, 0.6891, 0.7353], ["O", 0.7163, 0.1953, 0.7148], ["O", 0.3838, 0.9672, 0.6622], ["O", 0.4809, 0.7933, 0.6562], ["O", 0.4577, 0.5155, 0.8996], ["O", 0.4901, 0.9614, 0.6146], ["O", 0.2755, 0.4768, 0.6957], ["Si", 0.1252, 0.1813, 0.883], ["Si", 0.881, 0.1703, 0.7807], ["Si", 0.4329, 0.3745, 0.8831], ["O", 0.8549, 0.78, 0.9233], ["O", 0.8976, 0.8641, 0.661], ["O", 0.6288, 0.7305, 0.8036], ["O", 0.4376, 0.8224, 0.8289], ["O", 0.3382, 0.9411, 0.7965], ["O", 0.8406, 0.2811, 0.7941], ["O", 0.6822, 0.8456, 0.9041], ["O", 0.9063, 0.6633, 0.9647], ["O", 0.8486, 0.1754, 0.6193], ["Nb", 0.3354, 0.8466, 0.929], ["O", 0.9779, 0.4528, 0.9651], ["O", 0.4833, 0.7372, 0.8715], ["O", 0.9069, 0.1011, 0.6692], ["O", 0.4536, 0.2895, 0.9081], ["O", 0.5398, 0.4139, 0.8577], ["O", 0.098, 0.192, 0.7116], ["O", 0.3885, 0.5272, 0.647], ["O", 0.0133, 0.7572, 0.8712], ["O", 0.9507, 0.919, 0.7162], ["O", 0.8035, 0.5002, 0.8592], ["Nb", 0.9968, 0.8459, 0.753], ["O", 0.6486, 0.3203, 0.8188], ["O", 0.145, 0.7582, 0.6429], ["O", 0.0745, 0.8246, 0.7864], ["O", 0.7565, 0.4288, 0.7014], ["Si", 0.6735, 0.223, 0.7974], ["O", 0.9853, 0.3885, 0.7152], ["O", 0.5304, 0.0148, 0.9602], ["O", 0.7005, 0.8283, 0.9595], ["O", 0.6821, 0.509, 0.9348], ["Si", 0.2411, 0.4442, 0.6623], ["O", 0.0485, 0.2744, 0.8764], ["O", 0.7642, 0.0817, 0.7569], ["O", 0.3078, 0.4414, 0.743], ["Si", 0.1021, 0.4375, 0.9527], ["O", 0.0962, 0.2824, 0.9611], ["O", 0.1903, 0.2737, 0.6583], ["O", 0.2598, 0.5458, 0.8812], ["O", 0.5279, 0.3501, 0.6595], ["Si", 0.1856, 0.8564, 0.8108], ["O", 0.2796, 0.2771, 0.8701], ["O", 0.2797, 0.661, 0.6138], ["O", 0.1499, 0.1832, 0.9161], ["O", 0.6539, 0.0567, 0.6582], ["Si", 0.4133, 0.6326, 0.8981], ["Si", 0.8173, 0.1586, 0.6518], ["Nb", 0.1154, 0.3367, 0.7304], ["Nb", 0.7888, 0.8673, 0.8126], ["O", 0.6485, 0.2923, 0.9642], ["O", 0.4149, 0.7209, 0.9242], ["O", 0.1891, 0.9377, 0.7371], ["Si", 0.4082, 0.5433, 0.7186], ["O", 0.1408, 0.5073, 0.6556], ["O", 0.1628, 0.7115, 0.8249], ["Si", 0.0346, 0.89, 0.8534], ["O", 0.535, 0.5212, 0.7072], ["O", 0.9985, 0.5327, 0.6141], ["O", 0.0295, 0.2614, 0.764], ["O", 0.4707, 0.7049, 0.7267], ["O", 0.8362, 0.7376, 0.6128], ["O", 0.46, 0.4589, 0.9639], ["O", 0.2496, 0.5529, 0.965], ["O", 0.6142, 0.2029, 0.7652], ["Si", 0.0929, 0.4292, 0.8875], ["Si", 0.6545, 0.367, 0.8512], ["O", 0.3359, 0.2182, 0.618], ["O", 0.8053, 0.1666, 0.9649], ["Si", 0.1644, 0.7864, 0.7265], ["Nb", 0.0095, 0.0156, 0.684], ["Si", 0.7828, 0.8731, 0.9307], ["O", 0.8853, 0.0684, 0.8029], ["O", 0.6283, 0.0176, 0.8764], ["Si", 0.4326, 0.8084, 0.7441], ["O", 0.2635, 0.737, 0.7414], ["O", 0.2066, 0.7561, 0.9049], ["Si", 0.5133, 0.6841, 0.6405], ["O", 0.514, 0.9669, 0.7321], ["O", 0.1797, 0.3421, 0.6109], ["Si", 0.5063, 0.3311, 0.6256], ["O", 0.8614, 0.856, 0.7719], ["O", 0.2676, 0.5269, 0.8238], ["O", 0.1628, 0.9891, 0.6718], ["O", 0.6052, 0.0625, 0.8082], ["Si", 0.9398, 0.5927, 0.8784], ["O", 0.373, 0.1832, 0.963], ["O", 0.1822, 0.7787, 0.6941], ["O", 0.6113, 0.2329, 0.8706], ["Si", 0.4678, 0.9148, 0.8017], ["Si", 0.1403, 0.6136, 0.6317], ["Si", 0.0487, 0.1303, 0.943], ["O", 0.4331, 0.0157, 0.9065], ["Si", 0.6483, 0.1115, 0.7427], ["Si", 0.8344, 0.3319, 0.6996], ["O", 0.8948, 0.0411, 0.9292], ["Si", 0.5023, 0.9456, 0.6468], ["O", 0.0462, 0.0236, 0.8705], ["O", 0.4776, 0.8272, 0.776], ["O", 0.9113, 0.8191, 0.8308], ["Si", 0.6424, 0.8816, 0.8746], ["O", 0.6424, 0.6719, 0.656], ["O", 0.063, 0.029, 0.9644], ["O", 0.2406, 0.831, 0.9621], ["Nb", 0.6533, 0.491, 0.6823], ["O", 0.8513, 0.3049, 0.6676], ["O", 0.7399, 0.9011, 0.8494], ["O", 0.6897, 0.1913, 0.9191], ["O", 0.0822, 0.4259, 0.9199], ["Nb", 0.2835, 0.6598, 0.8435], ["O", 0.5472, 0.4785, 0.6122], ["O", 0.8116, 0.5965, 0.6603], ["Si", 0.6717, 0.1626, 0.9519], ["O", 0.5614, 0.7314, 0.6095], ["Si", 0.2172, 0.8764, 0.6671]]}, "structure_after_r2scan": {"lattice_angstrom": [[9.567, 5.524, 0.0], [-9.567, 5.524, 0.0], [0.0, 0.0, 48.549]], "sites_fractional": [["Ga", 0.9995, 0.5052, 0.578], ["Ga", 0.1683, 0.8344, 0.5723], ["Ga", 0.0076, 0.0099, 0.5815], ["Ga", 0.1701, 0.3435, 0.5742], ["Ga", 0.3353, 0.6731, 0.5778], ["Ga", 0.3348, 0.1745, 0.5761], ["Ga", 0.5066, 0.5061, 0.5764], ["Ga", 0.661, 0.8289, 0.5781], ["Ga", 0.5055, 0.0017, 0.5792], ["Ga", 0.6644, 0.3312, 0.5777], ["Ga", 0.8328, 0.6731, 0.5789], ["Ga", 0.8374, 0.1721, 0.5821], ["N", 0.1664, 0.6689, 0.5628], ["N", 0.3366, 0.0056, 0.5663], ["N", 0.1685, 0.1711, 0.5637], ["N", 0.3412, 0.5101, 0.564], ["N", 0.5, 0.8371, 0.5638], ["N", 0.5, 0.3344, 0.5631], ["N", 0.6708, 0.6711, 0.5633], ["N", 0.8351, 0.0016, 0.5684], ["N", 0.6716, 0.1678, 0.5656], ["N", 0.8302, 0.5036, 0.566], ["N", 0.004, 0.8415, 0.5657], ["N", 0.9977, 0.3373, 0.5649], ["Ga", 0.1667, 0.6655, 0.5233], ["Ga", 0.3357, 0.002, 0.5243], ["Ga", 0.1664, 0.1664, 0.524], ["Ga", 0.3355, 0.5023, 0.5241], ["Ga", 0.5, 0.8336, 0.5244], ["Ga", 0.5004, 0.3339, 0.5237], ["Ga", 0.6672, 0.6675, 0.524], ["Ga", 0.8336, 0.0007, 0.5263], ["Ga", 0.6682, 0.1667, 0.5253], ["Ga", 0.8325, 0.5007, 0.5252], ["Ga", 0.9989, 0.8347, 0.5246], ["Ga", 0.998, 0.3331, 0.5247], ["N", 0.0, 0.5, 0.5112], ["N", 0.1667, 0.8333, 0.5112], ["N", 0.0, 0.0, 0.5112], ["N", 0.1667, 0.3333, 0.5112], ["N", 0.3333, 0.6667, 0.5112], ["N", 0.3333, 0.1667, 0.5112], ["N", 0.5, 0.5, 0.5112], ["N", 0.6667, 0.8333, 0.5112], ["N", 0.5, 0.0, 0.5112], ["N", 0.6667, 0.3333, 0.5112], ["N", 0.8333, 0.6667, 0.5112], ["N", 0.8333, 0.1667, 0.5112], ["Ga", 0.0, 0.5, 0.4709], ["Ga", 0.1667, 0.8333, 0.4709], ["Ga", 0.0, 0.0, 0.4709], ["Ga", 0.1667, 0.3333, 0.4709], ["Ga", 0.3333, 0.6667, 0.4709], ["Ga", 0.3333, 0.1667, 0.4709], ["Ga", 0.5, 0.5, 0.4709], ["Ga", 0.6667, 0.8333, 0.4709], ["Ga", 0.5, 0.0, 0.4709], ["Ga", 0.6667, 0.3333, 0.4709], ["Ga", 0.8333, 0.6667, 0.4709], ["Ga", 0.8333, 0.1667, 0.4709], ["N", 0.1667, 0.6667, 0.4577], ["N", 0.3333, 1.0, 0.4577], ["N", 0.1667, 0.1667, 0.4577], ["N", 0.3333, 0.5, 0.4577], ["N", 0.5, 0.8333, 0.4577], ["N", 0.5, 0.3333, 0.4577], ["N", 0.6667, 0.6667, 0.4577], ["N", 0.8333, 1.0, 0.4577], ["N", 0.6667, 0.1667, 0.4577], ["N", 0.8333, 0.5, 0.4577], ["N", 0.0, 0.8333, 0.4577], ["N", 1.0, 0.3333, 0.4577], ["Ga", 0.1667, 0.6667, 0.4174], ["Ga", 0.3333, 1.0, 0.4174], ["Ga", 0.1667, 0.1667, 0.4174], ["Ga", 0.3333, 0.5, 0.4174], ["Ga", 0.5, 0.8333, 0.4174], ["Ga", 0.5, 0.3333, 0.4174], ["Ga", 0.6667, 0.6667, 0.4174], ["Ga", 0.8333, 1.0, 0.4174], ["Ga", 0.6667, 0.1667, 0.4174], ["Ga", 0.8333, 0.5, 0.4174], ["Ga", 0.0, 0.8333, 0.4174], ["Ga", 1.0, 0.3333, 0.4174], ["N", 0.0, 0.5, 0.4043], ["N", 0.1667, 0.8333, 0.4043], ["N", 0.0, 0.0, 0.4043], ["N", 0.1667, 0.3333, 0.4043], ["N", 0.3333, 0.6667, 0.4043], ["N", 0.3333, 0.1667, 0.4043], ["N", 0.5, 0.5, 0.4043], ["N", 0.6667, 0.8333, 0.4043], ["N", 0.5, 0.0, 0.4043], ["N", 0.6667, 0.3333, 0.4043], ["N", 0.8333, 0.6667, 0.4043], ["N", 0.8333, 0.1667, 0.4043], ["Ga", 0.0, 0.5, 0.3639], ["Ga", 0.1667, 0.8333, 0.3639], ["Ga", 0.0, 0.0, 0.3639], ["Ga", 0.1667, 0.3333, 0.3639], ["Ga", 0.3333, 0.6667, 0.3639], ["Ga", 0.3333, 0.1667, 0.3639], ["Ga", 0.5, 0.5, 0.3639], ["Ga", 0.6667, 0.8333, 0.3639], ["Ga", 0.5, 0.0, 0.3639], ["Ga", 0.6667, 0.3333, 0.3639], ["Ga", 0.8333, 0.6667, 0.3639], ["Ga", 0.8333, 0.1667, 0.3639], ["N", 0.1667, 0.6667, 0.3508], ["N", 0.3333, 1.0, 0.3508], ["N", 0.1667, 0.1667, 0.3508], ["N", 0.3333, 0.5, 0.3508], ["N", 0.5, 0.8333, 0.3508], ["N", 0.5, 0.3333, 0.3508], ["N", 0.6667, 0.6667, 0.3508], ["N", 0.8333, 1.0, 0.3508], ["N", 0.6667, 0.1667, 0.3508], ["N", 0.8333, 0.5, 0.3508], ["N", 0.0, 0.8333, 0.3508], ["N", 1.0, 0.3333, 0.3508], ["H", 0.3333, 1.0, 0.3297], ["H", 0.1667, 0.1667, 0.3297], ["H", 0.3333, 0.5, 0.3297], ["H", 0.5, 0.8333, 0.3297], ["H", 0.6667, 0.6667, 0.3297], ["H", 0.6667, 0.1667, 0.3297], ["H", 0.8333, 0.5, 0.3297], ["H", 0.0, 0.8333, 0.3297], ["H", 1.0, 0.3333, 0.3297], ["Ga", 0.9931, 0.4933, 0.0004], ["Ga", 0.1677, 0.8272, 0.9988], ["Ga", 0.0027, 0.9964, 0.0008], ["Ga", 0.163, 0.3256, 0.002], ["Ga", 0.3185, 0.6494, 0.9989], ["Ga", 0.3325, 0.1599, 0.0003], ["Ga", 0.4925, 0.4932, 0.0012], ["Ga", 0.6671, 0.8292, 0.9968], ["Ga", 0.4935, 0.9909, 0.9984], ["Ga", 0.6636, 0.3243, 0.0022], ["Ga", 0.837, 0.6624, 0.9994], ["Ga", 0.8289, 0.1627, 0.001], ["N", 0.1601, 0.6596, 0.0135], ["N", 0.332, 0.9944, 0.0133], ["N", 0.1691, 0.1643, 0.0139], ["N", 0.3285, 0.4924, 0.0147], ["N", 0.4935, 0.8211, 0.0101], ["N", 0.4996, 0.3295, 0.0139], ["N", 0.6661, 0.6619, 0.0112], ["N", 0.8322, 0.995, 0.0123], ["N", 0.6596, 0.1565, 0.0144], ["N", 0.8284, 0.4926, 0.0136], ["N", 0.0028, 0.8304, 0.013], ["N", 0.9974, 0.3271, 0.0141], ["Ga", 0.1661, 0.6662, 0.0532], ["Ga", 0.3336, 0.9993, 0.0531], ["Ga", 0.1676, 0.1668, 0.0538], ["Ga", 0.3327, 0.4996, 0.0541], ["Ga", 0.4991, 0.8316, 0.0519], ["Ga", 0.4999, 0.3329, 0.0537], ["Ga", 0.6671, 0.6667, 0.0524], ["Ga", 0.833, 0.9992, 0.0528], ["Ga", 0.6653, 0.165, 0.0539], ["Ga", 0.833, 0.4993, 0.0536], ["Ga", 0.0013, 0.8331, 0.0531], ["Ga", 0.9996, 0.3329, 0.0538], ["N", 0.0, 0.5, 0.0667], ["N", 0.1667, 0.8333, 0.0667], ["N", 0.0, 0.0, 0.0667], ["N", 0.1667, 0.3333, 0.0667], ["N", 0.3333, 0.6667, 0.0667], ["N", 0.3333, 0.1667, 0.0667], ["N", 0.5, 0.5, 0.0667], ["N", 0.6667, 0.8333, 0.0667], ["N", 0.5, 0.0, 0.0667], ["N", 0.6667, 0.3333, 0.0667], ["N", 0.8333, 0.6667, 0.0667], ["N", 0.8333, 0.1667, 0.0667], ["Ga", 0.0, 0.5, 0.107], ["Ga", 0.1667, 0.8333, 0.107], ["Ga", 0.0, 0.0, 0.107], ["Ga", 0.1667, 0.3333, 0.107], ["Ga", 0.3333, 0.6667, 0.107], ["Ga", 0.3333, 0.1667, 0.107], ["Ga", 0.5, 0.5, 0.107], ["Ga", 0.6667, 0.8333, 0.107], ["Ga", 0.5, 0.0, 0.107], ["Ga", 0.6667, 0.3333, 0.107], ["Ga", 0.8333, 0.6667, 0.107], ["Ga", 0.8333, 0.1667, 0.107], ["N", 0.1667, 0.6667, 0.1202], ["N", 0.3333, 1.0, 0.1202], ["N", 0.1667, 0.1667, 0.1202], ["N", 0.3333, 0.5, 0.1202], ["N", 0.5, 0.8333, 0.1202], ["N", 0.5, 0.3333, 0.1202], ["N", 0.6667, 0.6667, 0.1202], ["N", 0.8333, 1.0, 0.1202], ["N", 0.6667, 0.1667, 0.1202], ["N", 0.8333, 0.5, 0.1202], ["N", 0.0, 0.8333, 0.1202], ["N", 1.0, 0.3333, 0.1202], ["Ga", 0.1667, 0.6667, 0.1605], ["Ga", 0.3333, 1.0, 0.1605], ["Ga", 0.1667, 0.1667, 0.1605], ["Ga", 0.3333, 0.5, 0.1605], ["Ga", 0.5, 0.8333, 0.1605], ["Ga", 0.5, 0.3333, 0.1605], ["Ga", 0.6667, 0.6667, 0.1605], ["Ga", 0.8333, 1.0, 0.1605], ["Ga", 0.6667, 0.1667, 0.1605], ["Ga", 0.8333, 0.5, 0.1605], ["Ga", 0.0, 0.8333, 0.1605], ["Ga", 1.0, 0.3333, 0.1605], ["N", 0.0, 0.5, 0.1737], ["N", 0.1667, 0.8333, 0.1737], ["N", 0.0, 0.0, 0.1737], ["N", 0.1667, 0.3333, 0.1737], ["N", 0.3333, 0.6667, 0.1737], ["N", 0.3333, 0.1667, 0.1737], ["N", 0.5, 0.5, 0.1737], ["N", 0.6667, 0.8333, 0.1737], ["N", 0.5, 0.0, 0.1737], ["N", 0.6667, 0.3333, 0.1737], ["N", 0.8333, 0.6667, 0.1737], ["N", 0.8333, 0.1667, 0.1737], ["Ga", 0.0, 0.5, 0.214], ["Ga", 0.1667, 0.8333, 0.214], ["Ga", 0.0, 0.0, 0.214], ["Ga", 0.1667, 0.3333, 0.214], ["Ga", 0.3333, 0.6667, 0.214], ["Ga", 0.3333, 0.1667, 0.214], ["Ga", 0.5, 0.5, 0.214], ["Ga", 0.6667, 0.8333, 0.214], ["Ga", 0.5, 0.0, 0.214], ["Ga", 0.6667, 0.3333, 0.214], ["Ga", 0.8333, 0.6667, 0.214], ["Ga", 0.8333, 0.1667, 0.214], ["N", 0.1667, 0.6667, 0.2272], ["N", 0.3333, 1.0, 0.2272], ["N", 0.1667, 0.1667, 0.2272], ["N", 0.3333, 0.5, 0.2272], ["N", 0.5, 0.8333, 0.2272], ["N", 0.5, 0.3333, 0.2272], ["N", 0.6667, 0.6667, 0.2272], ["N", 0.8333, 1.0, 0.2272], ["N", 0.6667, 0.1667, 0.2272], ["N", 0.8333, 0.5, 0.2272], ["N", 0.0, 0.8333, 0.2272], ["N", 1.0, 0.3333, 0.2272], ["H", 0.3333, 1.0, 0.2482], ["H", 0.1667, 0.1667, 0.2482], ["H", 0.3333, 0.5, 0.2482], ["H", 0.5, 0.8333, 0.2482], ["H", 0.6667, 0.6667, 0.2482], ["H", 0.6667, 0.1667, 0.2482], ["H", 0.8333, 0.5, 0.2482], ["H", 0.0, 0.8333, 0.2482], ["H", 1.0, 0.3333, 0.2482], ["Si", 0.5632, 0.1052, 0.8922], ["O", 0.0757, 0.0742, 0.6174], ["O", 0.9902, 0.4854, 0.8749], ["O", 0.8734, 0.5664, 0.9117], ["Si", 0.8146, 0.7409, 0.6453], ["Nb", 0.4942, 0.3392, 0.9458], ["Si", 0.8227, 0.635, 0.9355], ["O", 0.6111, 0.2872, 0.614], ["O", 0.1736, 0.9371, 0.8382], ["Si", 0.1937, 0.2285, 0.6267], ["O", 0.0029, 0.7057, 0.7363], ["O", 0.7258, 0.2121, 0.7144], ["O", 0.3938, 0.9828, 0.6636], ["O", 0.4921, 0.8099, 0.6575], ["O", 0.4216, 0.499, 0.8988], ["O", 0.4959, 0.976, 0.6156], ["O", 0.2856, 0.4925, 0.6955], ["Si", 0.1108, 0.1686, 0.8835], ["Si", 0.8819, 0.181, 0.7806], ["Si", 0.4142, 0.3639, 0.8829], ["O", 0.8386, 0.7797, 0.9233], ["O", 0.9029, 0.8866, 0.6604], ["O", 0.6322, 0.7401, 0.8029], ["O", 0.4528, 0.8295, 0.8272], ["O", 0.3428, 0.9509, 0.7985], ["O", 0.841, 0.2924, 0.7938], ["O", 0.669, 0.8518, 0.9043], ["O", 0.9006, 0.668, 0.9646], ["O", 0.8581, 0.1901, 0.6197], ["Nb", 0.314, 0.8433, 0.9291], ["O", 0.9842, 0.4582, 0.9635], ["O", 0.4791, 0.7218, 0.8688], ["O", 0.9186, 0.1236, 0.6702], ["O", 0.4487, 0.2904, 0.9082], ["O", 0.5207, 0.4078, 0.8573], ["O", 0.1089, 0.2099, 0.712], ["O", 0.4001, 0.5453, 0.6471], ["O", 0.9946, 0.7405, 0.8712], ["O", 0.9585, 0.9347, 0.7161], ["O", 0.7824, 0.495, 0.8586], ["Nb", 0.0051, 0.861, 0.7542], ["O", 0.6369, 0.3223, 0.818], ["O", 0.1593, 0.7751, 0.6429], ["O", 0.0806, 0.8371, 0.7876], ["O", 0.7659, 0.447, 0.7022], ["Si", 0.6734, 0.2332, 0.7967], ["O", 0.9943, 0.4065, 0.7154], ["O", 0.5234, 0.0125, 0.9602], ["O", 0.6872, 0.8311, 0.9594], ["O", 0.6606, 0.5177, 0.9398], ["Si", 0.2527, 0.4599, 0.6622], ["O", 0.0359, 0.264, 0.8771], ["O", 0.767, 0.0941, 0.7564], ["O", 0.3136, 0.4623, 0.7435], ["Si", 0.1095, 0.441, 0.9521], ["O", 0.0922, 0.2814, 0.9606], ["O", 0.2034, 0.2896, 0.6584], ["O", 0.2396, 0.5435, 0.8751], ["O", 0.5406, 0.3692, 0.6598], ["Si", 0.1889, 0.8567, 0.8118], ["O", 0.2635, 0.2598, 0.8697], ["O", 0.2912, 0.6762, 0.6136], ["O", 0.1409, 0.1739, 0.9164], ["O", 0.6639, 0.074, 0.6587], ["Si", 0.3879, 0.6225, 0.8947], ["Si", 0.8274, 0.1767, 0.6523], ["Nb", 0.1218, 0.3526, 0.7312], ["Nb", 0.7897, 0.8761, 0.8132], ["O", 0.6409, 0.2908, 0.9629], ["O", 0.3864, 0.7156, 0.9193], ["O", 0.197, 0.9547, 0.7379], ["Si", 0.4152, 0.5592, 0.7187], ["O", 0.1517, 0.522, 0.6553], ["O", 0.1718, 0.7074, 0.8223], ["Si", 0.0249, 0.8786, 0.8544], ["O", 0.5423, 0.5349, 0.7082], ["O", 0.0101, 0.5502, 0.614], ["O", 0.0319, 0.2734, 0.7642], ["O", 0.479, 0.7222, 0.7258], ["O", 0.8448, 0.7455, 0.6135], ["O", 0.4298, 0.4384, 0.9651], ["O", 0.2542, 0.5562, 0.9654], ["O", 0.6152, 0.2129, 0.7645], ["Si", 0.0796, 0.4211, 0.8869], ["Si", 0.6355, 0.3607, 0.8507], ["O", 0.346, 0.2293, 0.6187], ["O", 0.799, 0.1705, 0.9643], ["Si", 0.1711, 0.8037, 0.7269], ["Nb", 0.0186, 0.0335, 0.6846], ["Si", 0.7697, 0.8756, 0.9307], ["O", 0.8855, 0.0773, 0.8025], ["O", 0.592, 0.9986, 0.8746], ["Si", 0.4397, 0.8253, 0.7429], ["O", 0.2707, 0.7534, 0.7411], ["O", 0.1649, 0.7534, 0.9102], ["Si", 0.5267, 0.7024, 0.6417], ["O", 0.5195, 0.9827, 0.7305], ["O", 0.1903, 0.353, 0.6109], ["Si", 0.5166, 0.3459, 0.6261], ["O", 0.8638, 0.8624, 0.7721], ["O", 0.2931, 0.5341, 0.815], ["O", 0.1696, 0.0037, 0.6715], ["O", 0.611, 0.0741, 0.8077], ["Si", 0.9122, 0.5774, 0.8798], ["O", 0.3638, 0.1722, 0.9631], ["O", 0.1856, 0.7946, 0.6944], ["O", 0.5934, 0.225, 0.8696], ["Si", 0.4748, 0.9268, 0.8013], ["Si", 0.1521, 0.6296, 0.6316], ["Si", 0.0394, 0.1277, 0.9432], ["O", 0.4098, 0.0109, 0.9058], ["Si", 0.6535, 0.1257, 0.7418], ["Si", 0.8438, 0.3503, 0.6996], ["O", 0.8854, 0.0429, 0.9292], ["Si", 0.5118, 0.9617, 0.6477], ["O", 0.0326, 0.0101, 0.8716], ["O", 0.4856, 0.8453, 0.7746], ["O", 0.9079, 0.8199, 0.8304], ["Si", 0.6291, 0.8768, 0.8739], ["O", 0.6524, 0.6834, 0.6574], ["O", 0.0499, 0.0242, 0.9645], ["O", 0.2416, 0.8304, 0.9644], ["Nb", 0.6637, 0.5108, 0.683], ["O", 0.8595, 0.3238, 0.6675], ["O", 0.7367, 0.9065, 0.8498], ["O", 0.6722, 0.177, 0.9177], ["O", 0.1095, 0.4358, 0.919], ["Nb", 0.3003, 0.6553, 0.8372], ["O", 0.5515, 0.4905, 0.6121], ["O", 0.828, 0.6195, 0.6623], ["Si", 0.662, 0.1587, 0.951], ["O", 0.5857, 0.7586, 0.6119], ["Si", 0.2263, 0.8927, 0.6674]]}, "definitions": "The barrier for holes is the channel's valence edge less the insulator's, and that for electrons is the insulator's conduction edge less the channel's. By our own rule, the glass's valence edge passes over one filled level for every 20 anions, which in oxides usually puts it 0.2 to 0.7 eV under the highest, and with nitrogen can put it further. Its conduction edge passes over up to as many empty levels that are spread over fewer than ten atoms.", "run_times": ["r²SCAN and HSE06 on the channel's crystal (4 atoms): 11 s on 16 vCPUs (Intel Xeon).", "melt, quench and vibrations of the glass with PET-MAD, 6 runs (124 atoms): 2,899 to 3,081 s each on 4 vCPUs (AMD EPYC).", "r²SCAN relaxation of the glass in the DFT code, 6 runs (124 atoms): 140 to 520 s each on 16 vCPUs (AMD EPYC, Intel Xeon).", "levels of the glass in the DFT code, once with HSE06 and twice with dielectric-dependent PBE0, 6 runs (124 atoms): 265 to 949 s each on 16 vCPUs (AMD EPYC, Intel Xeon).", "melt and quench of the insulator on the channel with PET-MAD, 10 runs (301 atoms): 733 to 3,755 s each on 16 vCPUs (AMD EPYC, Intel Xeon).", "r²SCAN relaxation of the stack in the DFT code, 10 runs (391 atoms): 423 to 1,255 s each on 16 vCPUs (AMD EPYC, Intel Xeon)."]}